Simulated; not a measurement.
{"series": "Permittivity and gap: anatase TiO₂ with n times 1 Ce for Ti, with its cations in a quasi-random order, stress-free", "what_changes": "the share", "about": "These values are gathered from the members' own records, and the series may have further members that aren't given here. A pair of members is compared in the methods that have both. The methods disagree on it if two put it in opposite orders, each by more than any stated margin, and it's otherwise too close to tell if one is within that margin. Signs are counted likewise. A percentage is null where the mean size is within the margin. Agreement between methods doesn't show that they're right.", "quantities": [{"quantity": "1000 over the mean static permittivity", "methods_and_checks": [{"for": ["n = 0"], "about": "DFT in VASP at 0 K, in small ordered cells, from structures that the learned potential PET-MAD proposed. Each functional has its own relaxations. A ferroelectric cell's permittivity is that of one frozen domain. So a dopant or strain that makes it more polar can lower it here, and yet raise it at room temperature, by bringing the Curie point nearer. No such permittivity has a check against measurements. Of the checks against measurements that bear on such cells, r²SCAN+rVV10 passed 1 and missed 2, as the members' records say."}, {"for": ["n = 1 in 16 formula units, Ti₁₅CeO₃₂", "n = 1 in 8 formula units, Ti₇CeO₁₆", "n = 2 in 8 formula units, Ti₆Ce₂O₁₆", "n = 3 in 8 formula units, Ti₅Ce₃O₁₆", "n = 4 in 8 formula units, Ti₄Ce₄O₁₆"], "about": "DFT in VASP at 0 K, in small ordered cells, from structures that the learned potential PET-MAD proposed. Each functional has its own relaxations. A ferroelectric cell's permittivity is that of one frozen domain. So a dopant or strain that makes it more polar can lower it here, and yet raise it at room temperature, by bringing the Curie point nearer. No such permittivity has a check against measurements. Of the checks against measurements that bear on such cells, r²SCAN+rVV10 passed 1 and missed 3, as the members' records say. It missed the check of changes with doping and alloying. A doped cell is one arrangement in one shape of cell, either of which can decide the sign of a change."}], "members": [{"member": "n = 0", "PBEsol": 19.3, "LDA": 22.4}, {"member": "n = 1 in 16 formula units, Ti₁₅CeO₃₂", "note": "By formal charges, its ions' shifts give a polarisation in µC/cm² of 1.2 in r²SCAN+rVV10, 1.3 in PBEsol and 0.2 in the LDA. Its own record lists a doubt.", "PBEsol": 15.6, "LDA": 13.6}, {"member": "n = 1 in 8 formula units, Ti₇CeO₁₆", "note": "By formal charges, its ions' shifts give a polarisation in µC/cm² of 8 in r²SCAN+rVV10, 7.9 in PBEsol and 8.2 in the LDA. Its own record lists a doubt.", "PBEsol": 6.8, "LDA": 16.0}, {"member": "n = 2 in 8 formula units, Ti₆Ce₂O₁₆", "note": "Its own record lists a doubt.", "PBEsol": 19.4, "LDA": 24.7}, {"member": "n = 3 in 8 formula units, Ti₅Ce₃O₁₆", "note": "By formal charges, its ions' shifts give a polarisation in µC/cm² of 24.2 in r²SCAN+rVV10 and 24.7 in PBEsol. The anatase cell is at the edge of what counts as that phase, since in r²SCAN+rVV10 and PBEsol its bonds or its shape have changed by more than the search itself allowed. Its own record lists a doubt.", "PBEsol": 25.0}, {"member": "n = 4 in 8 formula units, Ti₄Ce₄O₁₆", "note": "As the cell repeats, its added Ce atoms form endless sheets of sites under 4 Å apart. By formal charges, its ions' shifts give a polarisation in µC/cm² of 3.6 in r²SCAN+rVV10, 4.1 in PBEsol and 4.2 in the LDA. The anatase cell is at the edge of what counts as that phase, since in r²SCAN+rVV10, PBEsol and the LDA its bonds or its shape have changed by more than the search itself allowed. Its own record lists a doubt.", "PBEsol": 28.9, "LDA": 33.9}], "agreement": {"margin": 0.4, "all methods": {"on_each_member's_sign": {"agree": 5, "disagree": 0}, "on_each_pair's_order": {"agree": 8, "disagree": 1, "too_close_to_tell": 1}}, "LDA against PBEsol": {"on_each_member's_sign": {"agree": 5, "disagree": 0}, "on_each_pair's_order": {"agree": 8, "disagree": 1, "too_close_to_tell": 1}, "mean_difference": 4.12, "mean_absolute_difference_as_percent_of_the_mean_size": 27.3, "mean_absolute_difference_in_changes_between_members_as_percent_of_their_mean_size": 51.3}}}, {"quantity": "the permittivity between fields of ±1 MV/cm along the most polarisable axis", "methods_and_checks": [{"for": ["n = 0"], "about": "DFT in VASP at 0 K, in small ordered cells, from structures that the learned potential PET-MAD proposed. Each functional has its own relaxations. Of the checks against measurements that bear on such cells, r²SCAN+rVV10 passed none and missed 1, as the members' records say."}, {"for": ["n = 1 in 16 formula units, Ti₁₅CeO₃₂", "n = 1 in 8 formula units, Ti₇CeO₁₆", "n = 2 in 8 formula units, Ti₆Ce₂O₁₆", "n = 3 in 8 formula units, Ti₅Ce₃O₁₆", "n = 4 in 8 formula units, Ti₄Ce₄O₁₆"], "about": "DFT in VASP at 0 K, in small ordered cells, from structures that the learned potential PET-MAD proposed. Each functional has its own relaxations. Of the checks against measurements that bear on such cells, r²SCAN+rVV10 passed none and missed 1, as the members' records say. A doped cell is one arrangement in one shape of cell, either of which can decide the sign of a change."}], "members": [{"member": "n = 0", "PBEsol": 62.6, "LDA": 53.1}, {"member": "n = 1 in 16 formula units, Ti₁₅CeO₃₂", "note": "The field switches it in r²SCAN+rVV10 and PBEsol. Its own record lists a doubt.", "PBEsol": 86.6, "LDA": 71.2}, {"member": "n = 1 in 8 formula units, Ti₇CeO₁₆", "note": "Its own record lists a doubt.", "PBEsol": 95.6, "LDA": 73.5}, {"member": "n = 2 in 8 formula units, Ti₆Ce₂O₁₆", "note": "Its own record lists a doubt.", "PBEsol": 86.2, "LDA": 62.0}, {"member": "n = 3 in 8 formula units, Ti₅Ce₃O₁₆", "note": "The anatase cell is at the edge of what counts as that phase, since in r²SCAN+rVV10 and PBEsol its bonds or its shape have changed by more than the search itself allowed. Its own record lists a doubt.", "PBEsol": 51.4}, {"member": "n = 4 in 8 formula units, Ti₄Ce₄O₁₆", "note": "As the cell repeats, its added Ce atoms form endless sheets of sites under 4 Å apart. The anatase cell is at the edge of what counts as that phase, since in r²SCAN+rVV10, PBEsol and the LDA its bonds or its shape have changed by more than the search itself allowed. Its own record lists a doubt.", "PBEsol": 35.3, "LDA": 29.9}], "agreement": {"margin": 2.2, "all methods": {"on_each_member's_sign": {"agree": 5, "disagree": 0}, "on_each_pair's_order": {"agree": 9, "disagree": 0, "too_close_to_tell": 1}}, "LDA against PBEsol": {"on_each_member's_sign": {"agree": 5, "disagree": 0}, "on_each_pair's_order": {"agree": 9, "disagree": 0, "too_close_to_tell": 1}, "mean_difference": -15.3, "mean_absolute_difference_as_percent_of_the_mean_size": 20.9, "mean_absolute_difference_in_changes_between_members_as_percent_of_their_mean_size": 34.7}}}, {"quantity": "the gap, in eV", "methods_and_checks": [{"for": ["n = 0"], "about": "DFT in VASP at 0 K, in small ordered cells, from structures that the learned potential PET-MAD proposed. Each functional has its own relaxations, but for the hybrids and any G₀W₀, which are on the r²SCAN+rVV10 structures. Of the checks against measurements that bear on such cells, HSE06 passed 1 and missed none, as the members' records say."}, {"for": ["n = 1 in 16 formula units, Ti₁₅CeO₃₂", "n = 1 in 8 formula units, Ti₇CeO₁₆", "n = 2 in 8 formula units, Ti₆Ce₂O₁₆", "n = 3 in 8 formula units, Ti₅Ce₃O₁₆", "n = 4 in 8 formula units, Ti₄Ce₄O₁₆"], "about": "DFT in VASP at 0 K, in small ordered cells, from structures that the learned potential PET-MAD proposed. Each functional has its own relaxations, but for the hybrids and any G₀W₀, which are on the r²SCAN+rVV10 structures. Of the checks against measurements that bear on such cells, HSE06 passed 1 and missed none, as the members' records say. A doped cell is one arrangement in one shape of cell, either of which can decide the sign of a change."}], "members": [{"member": "n = 0", "PBEsol": 2.14, "LDA": 2.11, "HSE06": 3.69, "dielectric-dependent hybrid": 3.5, "G₀W₀": 3.91}, {"member": "n = 1 in 16 formula units, Ti₁₅CeO₃₂", "note": "Its own record lists a doubt.", "PBEsol": 2.11, "LDA": 2.07, "HSE06": 3.64, "dielectric-dependent hybrid": 3.46}, {"member": "n = 1 in 8 formula units, Ti₇CeO₁₆", "note": "Its own record lists a doubt.", "PBEsol": 1.79, "LDA": 1.8, "HSE06": 3.45, "dielectric-dependent hybrid": 3.24}, {"member": "n = 2 in 8 formula units, Ti₆Ce₂O₁₆", "note": "Its own record lists a doubt.", "PBEsol": 1.67, "LDA": 1.71, "HSE06": 3.26}, {"member": "n = 3 in 8 formula units, Ti₅Ce₃O₁₆", "note": "The anatase cell is at the edge of what counts as that phase, since in r²SCAN+rVV10 and PBEsol its bonds or its shape have changed by more than the search itself allowed. Its own record lists a doubt.", "PBEsol": 1.17, "HSE06": 2.71}, {"member": "n = 4 in 8 formula units, Ti₄Ce₄O₁₆", "note": "As the cell repeats, its added Ce atoms form endless sheets of sites under 4 Å apart. The anatase cell is at the edge of what counts as that phase, since in r²SCAN+rVV10, PBEsol and the LDA its bonds or its shape have changed by more than the search itself allowed. Its own record lists a doubt.", "PBEsol": 1.84, "LDA": 1.91, "HSE06": 3.5, "dielectric-dependent hybrid": 3.21}], "agreement": {"margin": 0.02, "all methods": {"on_each_member's_sign": {"agree": 6, "disagree": 0}, "on_each_pair's_order": {"agree": 14, "disagree": 1}}}}]}